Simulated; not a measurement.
{"material": "amorphous SiO₂/largely crystalline HfO₂ with an oxide layer of 50% C and 50% Gd", "family": "dipole layers between amorphous silica and largely crystalline hafnia", "design": {"dopant": "Gd", "codopant": "C", "share": 50}, "added_cations_1e14_per_cm2": {"C": 3.63, "Gd": 3.63}, "method": "Learned potentials made this structure. NEP89 quenched the two films, and PET-MAD relaxed them, and then, with every mass set to 25 u, melted the middle of the stack at 5000 K, held it at 3200 K for 4.5 ps, cooled it to 1400 K in 9 ps and then to 100 K, and relaxed it. r²SCAN in VASP at 420 eV (PAW, Γ point, dipole correction) then relaxed it for up to 12 steps, towards 0.12 eV/Å. Atoms tagged 0 stayed where the potentials put them, and those tagged 2 moved as one body. A threshold shift is the vacuum step of a blank, which is the same stack with a layer of HfO₂, less this stack's. The learned potential is poor for open 4f shells, so it melted Y in place of Gd, and only the DFT relaxation tells the two apart. There Gd is trivalent, with its 4f electrons held in the core, so their levels are left out of the gap. In trials with C alone, no chain of bonds joined the silica to the hafnia in 12 of 16 cells. The shift of such a cell is that of two separate faces with the oxide between them, and not of a bonded gate stack. About half of the carbon was free CO₂. Our DFT code has no PAW file of Eu, Gd or Yb with 4f in the core, so VASP calculated these cells. The undoped ones are our DFT code's.", "check_against_measurements": "This method missed its check: for six elements, differences between mean shifts were 0.32 V off, where 0.25 was allowed and predicting no change gives 0.44. That supports a large change's direction, and not its size. The other quantities are unchecked. No measured shift was compared for C. Measured with Gd alone, in other stacks: about −0.35 V from a cap of unknown dose, though +0.11 V without the gate's silicon overlayer (Caraveo-Frescas et al., Applied Physics Letters, 2012).", "limits": "There is no silicon channel, gate metal or fixed charge, and the layer was put at the interface by hand. The potentials have no explicit long-range electrostatics. PET-MAD's energies favour large dipoles more than r²SCAN's do, so it probably exaggerates differences between layers. The slab's free faces can set its gap. The melt's height is fixed by an assumed volume for each oxide, which the added thickness mostly repeats.", "note": "This is one small glass. Its step scatters from glass to glass by 0.6 to 1.2 V, depending on the layer, so only the mean of many is a prediction. A state's shares are of its weight inside VASP's PAW spheres, and another division would give other shares.", "zero_of_the_shifts": "The blank only adds HfO₂ to HfO₂, which should shift nothing, yet its vacuum step lies 0.26 ± 0.05 V from that of the stack with no layer, for an unknown cause. So the zero of these shifts is unsure by about that much, and those from the blank were mostly more negative than the measured ones.", "threshold_shift_of_all_cells_V": {"mean": -0.53, "standard_error": 0.09, "cells": 125, "mean_from_the_stack_with_no_layer": -0.276}, "r2SCAN": {"vacuum_step_hafnia_less_silica_eV": -2.029, "slab_gap_eV": 3.85, "highest_filled_state_shares": {"O": 0.95, "Si": 0.01, "Hf": 0.03, "C": 0.0, "Gd": 0.02}, "lowest_empty_state_shares": {"O": 0.13, "Si": 0.0, "Hf": 0.87, "C": 0.0, "Gd": 0.0}, "threshold_shift_V": 0.026, "largest_force_left_eV_per_angstrom": 0.113, "dopants": {"C": {"effective_coordination_number": 2.7, "oxygen_bond_angstrom": 1.258, "share_of_its_oxygens_on_Si": 0.09, "share_of_its_oxygens_on_Hf": 0.36}, "Gd": {"effective_coordination_number": 5.36, "oxygen_bond_angstrom": 2.3, "share_of_its_oxygens_on_Si": 0.38, "share_of_its_oxygens_on_Hf": 0.71}}, "Si_O_Si_bridges": 41, "oxygens_on_one_Si": 14, "O_O_bonds": 0}, "structure_from_the_learned_potentials": {"cell_angstrom": [10.5, 10.5, 30.0], "elements": "O O Si O Si Si Si O O O O Si O O O O O O O Si O Si O Si O Si Si O O Si O Si O O O O O Si O O Si O Si Si O O Si O O O O Si Si O O O Si O Si O O O O O O O O Si O Si Si O Hf O O Hf O Hf O O Hf O Hf O O O O O Hf Hf O O Hf O O O O Hf O O Hf O O O O O O O Hf Hf O O O O Hf O Hf O Hf Hf O O Hf Hf Hf O O Hf O O Hf O Hf O O O O Hf O Hf O O O O O O O O C O Gd C O O Gd C Gd C O O Gd O O O O O", "tags": "0111000110110110100101010110110110111100010001011111101100011000100111012211111112222121122112112121121111221221212222211222112122222111221121211111111111111111111111", "positions_angstrom": [[1.367, 3.552, 9.037], [1.435, 5.092, 11.074], [6.953, 4.788, 9.498], [5.375, 4.148, 12.58], [2.68, 0.043, 7.242], [1.785, 3.06, 7.541], [7.221, 2.867, 5.926], [4.303, 9.471, 13.11], [8.829, 9.353, 10.995], [1.906, 1.447, 7.474], [6.187, 9.722, 11.541], [3.928, 8.029, 12.355], [5.672, 4.278, 8.629], [3.581, 6.812, 15.678], [5.022, 6.835, 12.571], [3.459, 10.0, 8.588], [1.844, 0.273, 14.261], [0.466, 3.497, 6.616], [2.461, 7.602, 8.568], [0.42, 1.306, 11.896], [6.526, 1.433, 5.525], [4.903, 5.991, 16.249], [8.234, 2.994, 7.278], [7.445, 10.103, 10.571], [9.153, 5.465, 6.548], [6.004, 5.599, 12.256], [8.195, 2.479, 11.127], [6.089, 9.77, 6.759], [7.312, 1.19, 10.803], [5.455, 0.112, 12.747], [8.081, 5.749, 8.867], [10.431, 9.037, 10.858], [1.581, 2.29, 11.41], [5.876, 3.805, 6.139], [8.945, 1.754, 17.579], [0.256, 7.526, 11.395], [6.33, 5.676, 10.685], [1.956, 3.641, 10.566], [10.291, 7.312, 7.861], [7.688, 7.738, 7.336], [4.943, 3.433, 7.45], [9.681, 1.862, 11.057], [8.811, 6.591, 7.669], [9.366, 3.856, 6.396], [3.839, 0.305, 6.094], [3.71, 8.308, 10.754], [5.399, 0.698, 6.491], [3.558, 3.557, 10.891], [9.49, 5.216, 11.944], [7.316, 5.668, 13.18], [4.531, 4.485, 15.814], [0.408, 5.988, 11.981], [8.534, 4.598, 13.124], [5.242, 8.067, 8.549], [7.815, 3.54, 10.01], [9.797, 9.322, 14.192], [3.756, 8.474, 9.12], [8.5, 3.417, 5.006], [6.584, 8.789, 7.926], [4.696, 1.546, 12.395], [2.76, 7.56, 13.351], [1.533, 9.385, 6.946], [3.312, 3.668, 7.239], [7.314, 9.8, 8.975], [6.394, 0.282, 14.04], [0.505, 9.265, 9.338], [5.182, 1.82, 7.681], [1.299, 8.441, 18.06], [8.0, 3.147, 12.574], [4.164, 3.109, 12.369], [1.046, 8.33, 8.124], [0.672, 10.231, 11.69], [8.41, 9.613, 23.459], [4.912, 0.549, 24.986], [4.178, 0.865, 15.702], [1.184, 5.557, 19.671], [8.457, 1.589, 20.389], [3.024, 2.95, 20.722], [10.418, 9.032, 18.922], [9.137, 7.509, 15.474], [10.203, 2.761, 20.807], [10.157, 5.481, 23.178], [1.405, 4.362, 23.463], [3.16, 0.225, 23.175], [3.158, 5.473, 23.168], [2.608, 8.86, 18.953], [10.16, 0.23, 23.167], [5.231, 9.04, 16.39], [2.634, 5.527, 14.377], [6.66, 6.949, 24.56], [1.408, 0.547, 24.988], [3.744, 2.11, 18.562], [5.073, 5.383, 19.702], [1.405, 2.989, 24.937], [1.408, 1.814, 20.45], [0.912, 5.86, 13.504], [4.904, 2.991, 24.941], [8.355, 5.226, 19.208], [3.157, 2.947, 22.981], [6.912, 6.256, 20.308], [6.835, 2.765, 20.89], [8.407, 5.801, 24.994], [1.348, 4.162, 21.362], [8.436, 9.095, 21.153], [9.772, 6.371, 20.24], [1.464, 8.988, 16.579], [10.158, 8.204, 22.98], [6.658, 8.202, 22.976], [6.074, 0.318, 16.018], [10.159, 6.951, 24.565], [4.909, 5.8, 24.982], [4.928, 4.036, 21.342], [10.16, 2.954, 22.98], [6.6, 3.929, 19.316], [3.16, 6.946, 24.556], [3.159, 8.198, 22.972], [10.16, 1.697, 24.561], [6.66, 0.23, 23.169], [6.66, 1.695, 24.565], [3.11, 8.517, 20.819], [5.665, 0.912, 18.311], [8.41, 0.548, 24.987], [1.409, 9.612, 23.458], [3.159, 1.696, 24.565], [10.316, 8.204, 20.874], [4.906, 9.452, 21.344], [8.408, 8.243, 24.933], [6.451, 8.15, 20.828], [4.908, 8.241, 24.93], [8.411, 2.989, 24.935], [4.908, 4.358, 23.462], [6.66, 5.477, 23.171], [8.409, 4.364, 23.465], [1.36, 9.486, 21.403], [6.784, 8.81, 19.014], [4.56, 7.053, 20.625], [1.411, 8.241, 24.931], [4.91, 9.612, 23.459], [1.647, 7.024, 20.91], [6.877, 7.886, 17.097], [1.411, 5.8, 24.989], [4.984, 1.664, 20.308], [6.654, 2.951, 22.984], [8.42, 4.03, 21.312], [1.034, 1.899, 15.563], [8.201, 6.574, 17.877], [5.119, 6.228, 17.871], [0.199, 1.604, 13.53], [4.81, 1.52, 18.985], [9.226, 4.332, 14.525], [8.471, 10.283, 18.795], [8.042, 2.58, 17.16], [3.077, 4.588, 19.492], [7.03, 2.188, 16.51], [3.217, 9.128, 15.322], [9.477, 8.417, 14.841], [10.281, 3.772, 16.144], [1.062, 1.198, 14.467], [3.15, 3.532, 13.62], [1.176, 6.8, 18.14], [3.29, 2.76, 15.955], [8.28, 3.853, 17.307], [6.258, 6.621, 15.673], [10.253, 4.041, 19.19], [7.747, 9.704, 16.773], [1.758, 4.537, 15.857]]}, "structure_after_r2SCAN": {"cell_angstrom": [10.5, 10.5, 30.0], "elements": "O O Si O Si Si Si O O O O Si O O O O O O O Si O Si O Si O Si Si O O Si O Si O O O O O Si O O Si O Si Si O O Si O O O O Si Si O O O Si O Si O O O O O O O O Si O Si Si O Hf O O Hf O Hf O O Hf O Hf O O O O O Hf Hf O O Hf O O O O Hf O O Hf O O O O O O O Hf Hf O O O O Hf O Hf O Hf Hf O O Hf Hf Hf O O Hf O O Hf O Hf O O O O Hf O Hf O O O O O O O O C O Gd C O O Gd C Gd C O O Gd O O O O O", "tags": "0111000110110110100101010110110110111100010001011111101100011000100111012211111112222121122112112121121111221221212222211222112122222111221121211111111111111111111111", "positions_angstrom": [[1.367, 3.552, 9.037], [1.417, 5.146, 11.057], [6.926, 4.826, 9.5], [5.329, 4.303, 12.582], [2.68, 0.043, 7.242], [1.785, 3.06, 7.541], [7.221, 2.867, 5.926], [4.228, 9.609, 12.997], [8.797, 9.35, 10.995], [1.906, 1.447, 7.474], [6.094, 9.792, 11.426], [3.957, 8.11, 12.305], [5.672, 4.278, 8.629], [3.456, 6.993, 15.634], [5.146, 7.035, 12.54], [3.459, 10.0, 8.588], [1.854, 0.45, 14.092], [0.466, 3.497, 6.616], [2.461, 7.602, 8.568], [0.428, 1.403, 11.84], [6.526, 1.433, 5.525], [4.84, 6.202, 16.038], [8.234, 2.994, 7.278], [7.435, 10.124, 10.554], [9.153, 5.465, 6.548], [6.023, 5.723, 12.238], [8.204, 2.537, 11.138], [6.089, 9.77, 6.759], [7.387, 1.2, 10.844], [5.387, 0.232, 12.602], [8.081, 5.749, 8.867], [10.404, 9.08, 10.846], [1.65, 2.326, 11.378], [5.876, 3.805, 6.139], [8.761, 2.037, 17.21], [0.226, 7.578, 11.394], [6.301, 5.755, 10.654], [1.96, 3.705, 10.546], [10.291, 7.312, 7.861], [7.688, 7.738, 7.336], [4.943, 3.433, 7.45], [9.725, 2.032, 11.0], [8.811, 6.591, 7.669], [9.366, 3.856, 6.396], [3.839, 0.305, 6.094], [3.691, 8.335, 10.726], [5.399, 0.698, 6.491], [3.567, 3.685, 10.828], [9.488, 5.224, 11.905], [7.347, 5.745, 13.138], [4.443, 4.72, 15.541], [0.382, 6.038, 11.957], [8.537, 4.647, 13.11], [5.242, 8.067, 8.549], [7.746, 3.569, 10.034], [9.618, 9.614, 13.973], [3.756, 8.474, 9.12], [8.5, 3.417, 5.006], [6.584, 8.789, 7.926], [4.675, 1.687, 12.287], [2.789, 7.587, 13.263], [1.533, 9.385, 6.946], [3.312, 3.668, 7.239], [7.314, 9.8, 8.975], [6.381, 0.388, 13.858], [0.505, 9.265, 9.338], [5.182, 1.82, 7.681], [1.13, 8.622, 17.738], [7.985, 3.189, 12.592], [4.137, 3.25, 12.319], [1.046, 8.33, 8.124], [0.612, 10.317, 11.644], [8.268, 9.783, 23.104], [4.77, 0.718, 24.632], [4.134, 1.0, 15.505], [1.068, 5.749, 19.326], [8.358, 1.819, 20.071], [2.892, 3.144, 20.405], [10.281, 9.197, 18.633], [8.809, 7.796, 15.194], [10.085, 2.981, 20.474], [10.015, 5.651, 22.823], [1.263, 4.532, 23.108], [3.018, 0.395, 22.82], [3.016, 5.642, 22.814], [2.468, 9.042, 18.603], [10.018, 0.4, 22.812], [5.213, 9.22, 16.2], [2.577, 5.628, 14.353], [6.517, 7.118, 24.205], [1.265, 0.717, 24.633], [3.669, 2.245, 18.33], [4.949, 5.58, 19.434], [1.263, 3.159, 24.583], [1.27, 2.033, 20.084], [0.865, 5.96, 13.487], [4.762, 3.16, 24.587], [8.212, 5.434, 18.92], [3.015, 3.116, 22.626], [6.783, 6.451, 20.025], [6.725, 2.947, 20.574], [8.264, 5.971, 24.639], [1.206, 4.354, 21.02], [8.309, 9.281, 20.845], [9.675, 6.517, 19.949], [1.237, 9.181, 16.262], [10.016, 8.374, 22.626], [6.516, 8.372, 22.622], [6.015, 0.496, 15.792], [10.017, 7.121, 24.211], [4.767, 5.969, 24.628], [4.77, 4.227, 21.027], [10.018, 3.124, 22.625], [6.451, 4.119, 19.048], [3.017, 7.116, 24.201], [3.017, 8.368, 22.618], [10.018, 1.867, 24.206], [6.518, 0.399, 22.815], [6.518, 1.865, 24.21], [2.974, 8.712, 20.469], [5.632, 1.079, 18.152], [8.268, 0.717, 24.632], [1.266, 9.782, 23.104], [3.017, 1.865, 24.211], [10.183, 8.359, 20.551], [4.766, 9.643, 21.003], [8.266, 8.412, 24.578], [6.315, 8.348, 20.484], [4.766, 8.41, 24.576], [8.269, 3.159, 24.58], [4.766, 4.527, 23.108], [6.518, 5.647, 22.816], [8.267, 4.534, 23.11], [1.22, 9.653, 21.063], [6.724, 8.975, 18.69], [4.432, 7.275, 20.28], [1.269, 8.411, 24.577], [4.768, 9.781, 23.104], [1.53, 7.216, 20.548], [6.88, 8.089, 16.764], [1.269, 5.97, 24.634], [4.859, 1.841, 20.12], [6.512, 3.12, 22.629], [8.297, 4.226, 20.98], [1.034, 1.996, 15.501], [8.155, 6.807, 17.633], [5.122, 6.383, 17.639], [0.164, 1.755, 13.462], [4.738, 1.67, 18.799], [9.232, 4.428, 14.514], [8.378, 10.506, 18.515], [7.803, 2.868, 16.871], [2.956, 4.765, 19.171], [6.761, 2.456, 16.274], [3.145, 9.285, 15.164], [9.226, 8.718, 14.595], [10.24, 3.814, 16.184], [1.051, 1.347, 14.371], [3.08, 3.652, 13.534], [1.019, 6.981, 17.817], [3.282, 2.91, 15.912], [8.027, 4.127, 17.069], [6.158, 6.841, 15.4], [10.137, 4.228, 18.816], [7.714, 9.944, 16.484], [1.722, 4.638, 15.845]]}, "run_times": ["melt and quench of 2 cells with the learned potential PET-MAD, 64 runs (166 atoms): 3,452 to 7,091 s each on 4 vCPUs (AMD EPYC).", "r²SCAN relaxation in VASP, 126 runs (166 atoms): 1,033 to 8,499 s each on 16 vCPUs (AMD EPYC, Intel Xeon).", "HSE06 single point in VASP, 4 runs (166 atoms): 1,476 to 3,916 s each on 16 vCPUs (AMD EPYC)."]}